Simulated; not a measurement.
{"formula": "NiGaS2", "space_group": "R3m", "property": "optical response and colour of a metal", "method": {"name": "r²SCAN", "program": "dft", "known_error": "In our tests on 21 metals, its reflectance near 633 nm missed the measured one by 4 percentage points in the median, but by 19 to 28 in copper, TiN and AuAl₂, and in an earlier test by 38 in VN."}, "notes": ["The spectrum is that of independent particles, without local fields or spin–orbit coupling. The free electrons' damping isn't calculated, but taken as 0.1 eV. The transitions between bands are smeared by 0.1 eV, and their lifetimes, which would smooth peaks and dips, are left out.", "A reflectance is a flat surface's at normal incidence, and the colour is that of its mirror reflection in daylight. They and ε are means over polarisations. The film is free-standing and has that mean ε, and the sunlight is AM1.5G. The sphere is far smaller than the wavelength, and a value for a range is a mean over photon energy. The dip is the lowest clear local minimum from 390 to 750 nm, and its place is only rough.", "The lowest plasmon is taken as the first energy at which ε₁ rises through zero with an ε₂ under 2, or under 5 if that zero is sharp. The strongest peak of energy loss can lie far higher."], "structure": {"cell": {"a": 3.636, "c": 18.451}, "sites": [["Ni", "3a", 0, 0, 0], ["Ga", "3a", 0, 0, 0.4857], ["S", "3a", 0, 0, 0.3645], ["S", "3a", 0, 0, 0.8768]], "relaxed_in": "r²SCAN", "starting_structure": "a calculated one from the Alexandria database"}, "values": {"unscreened_plasma_energy_of_free_electrons_eV": 3.19, "least_unscreened_plasma_energy_over_polarisations_eV": 1.91, "polarisation_of_plasmon_and_onset": "across c", "lowest_plasmon_eV": 1.51, "interband_onset_eV": null, "width_of_clear_window_above_plasmon_eV": 0.0, "reflectance_percent": {"450 nm": 25, "550 nm": 25, "633 nm": 26, "650 nm": 26}, "permittivity_at_633_nm": {"ε1": 4.6, "ε2": 5.6}, "dip_in_reflectance": {"wavelength_nm": 470, "reflectance_percent": 24}, "interband_ε2": {"0.5 eV": 44, "0.75 eV": 11, "1 eV": 7.2, "1.25 eV": 2.7, "1.5 eV": 4.0, "2 eV": 5.4, "3 eV": 6.1, "5 eV": 5.4}, "colour_CIELAB": {"L*": 57, "a*": 1, "b*": 0, "C*": 1}, "sunlight_absorbed_by_an_opaque_piece_percent": 62, "daylight_through_a_10_nm_film_percent": 57, "width_of_hyperbolic_range_eV": 0.38, "absorption_of_a_small_sphere_in_water_um2_per_um3": {"400 to 700 nm": 14, "700 to 1350 nm": 15}, "mean_interband_ε2_from_800_to_2500_nm": 11}, "ground_state": {"method": "r²SCAN", "program": "dft", "energy_above_hull_meV_per_atom": 96, "magnetic_order": "none"}, "notes_on_the_results": {"notes": ["The free electrons' plasma energy is 3.19 eV (3.7 across c and 1.9 along c). The plasmon is given for light polarised across c, where the crystal conducts best. With the transitions between bands, the lowest plasmon lies at 1.51 eV, where that polarisation's ε₁ rises through zero and ε₂, with the free electrons' part, is 2.7. With such a loss a zero counts only if its width is under a fifth of its energy, and this one's width is 0.28 eV, which depends on the assumed damping. By axis, the lowest plasmons are: 1.51 eV across c and none under 8 eV (a zero at 0.31 eV is too damped) along c.", "Up to 8 eV, the mean ε₂ of the transitions between bands has local peaks of 44 at 0.5 eV, 7.7 at 3.5 eV and 8.9 at 6.0 eV. For light polarised across c, the ε₂ of the transitions between bands is already over 1 at 0.3 eV, the lowest energy that is looked at, so no onset is given. It is over 1 at the plasmon, so no clear window, in which it would stay under 1, opens there.", "At 633 nm, by axis, ε is 2.7 + 4.4i across c and 8.5 + 8.0i along c. Depending on the polarisation, it reflects 22% across c and 33% along c, a contrast of 11 points.", "Between 0.5 and 5 eV, a small sphere of it in water absorbs with its most prominent peak at 1.37 eV, where its cross-section for each volume is 37 μm² per μm³ and ε is −3.3 + 2.7i for the polarisation that absorbs most. The sphere's plasmon needs ε₁ near −3.5 and a small ε₂.", "From 1.02 eV to 1.40 eV the crystal is hyperbolic: ε₁ is negative for one polarisation and positive for another, and in both larger in size than ε₂. The loss matters least at 1.20 eV, where ε is −8.3 + 4.2i across c and 9.1 + 2.4i along c. Its lower end is set by the positive ε₁, and just beyond it ε is 4.3 + 4.7i along c. Its upper end is set by the negative ε₁, and just beyond it ε is −2.3 + 2.6i across c."]}, "run_times": {"this_property": ["r²SCAN single point with independent-particle optics (4 atoms, 864 k-points, 49 bands, k·p interpolation between the k-points): 40 s on 4 vCPUs (Intel Xeon)."]}}